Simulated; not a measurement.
{"formula": "Zr6Ga3C2N", "space_group": "C2/m", "property": "Bader charges", "method": {"name": "r²SCAN, with Bader's analysis of the density", "program": "our DFT code", "known_error": "In our tests on over 100 crystals, our DFT code's and VASP's mean charges of an element differed by 0.01 e in the median, and by about 0.3 e at most, in perchlorates, where our DFT code's match a calculation with all the electrons."}, "notes": ["A Bader charge is not an oxidation state: in a salt it's usually smaller, and in an alloy it also counts how the atoms share the space.", "Our own script averages the atoms' charges, and gives any maximum of the density on a bond between two like atoms of a non-metal or metalloid to those atoms.", "Electrons between the atoms, as in an electride, count as an atom's unless the density has a maximum there."], "values": {"mean_charges_e": {"Zr": 1.64, "Ga": -1.16, "C": -2.2, "N": -1.93}, "mean_basin_volumes_Å3": {"Zr": 13.9, "Ga": 24.6, "C": 14.4, "N": 12.7}}, "structure": {"cell": {"a": 5.743, "b": 9.955, "c": 7.219, "beta": 105.46}, "sites": [["Zr", "4i", 0.2283, 0, 0.6814], ["Zr", "8j", 0.2271, 0.3337, 0.6813], ["Ga", "2a", 0, 0, 0], ["Ga", "4g", 0, 0.3321, 0], ["C", "4h", 0, 0.1667, 0.5], ["N", "2d", 0, 0.5, 0.5]], "relaxed_in": "r²SCAN", "starting_structure": "a calculated one from the Alexandria database"}, "ground_state": {"method": "r²SCAN", "program": "our DFT code", "energy_above_hull_meV_per_atom": 71, "magnetic_order": "none"}, "run_times": {"this_property": ["Our DFT code, r²SCAN single point with Bader charges (12 atoms, 450 k-points): 18 s on 16 vCPUs (AMD EPYC)."]}}